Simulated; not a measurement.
{"title": "Diffusion of Ti through Nb, by vacancies", "series": ["Guests in Nb, on the host's site", "Ti in elemental metals, on the host's site"], "method": "Plane-wave PAW DFT in our DFT code, in a neutral periodic cell of the ideal crystal, of fixed size, at 0 K, with no zero-point energy or spin–orbit coupling. The learned potential PET-OMat-S 1.0 proposed starting structures, and gives none of the values. r²SCAN relaxed them with quicker settings: a 2×2×2 k-mesh, a smearing of 0.2 eV, coarser grids, larger cores for a host's late metals, and plane waves that fade out around 390 eV. r²SCAN's energies are single points at those structures, on a 5×5×5 mesh (interpolated from a coarser one) with that cutoff at 390 eV and a search for lower electronic and magnetic states, and are extrapolated from a smearing of 0.1 eV to none. PBEsol, RPBE and optB86b-vdW gave single points on the coarse mesh, with spin only where r²SCAN has moments and with those structures stretched to each one's own lattice, and take r²SCAN's correction for the mesh.", "search": "The potential found 4 forms and tried 19 paths between them. r²SCAN then made 5 relaxations, screened the saddles that could matter by single points, and made 3 climbing-image elastic bands, from bent starts. No saddle's vibrations were calculated. The search allows one vacancy, within 5.2 Å of the guest, and at most one host atom on a wrong site, so it leaves out clusters of vacancies. This is diffusion through the perfect lattice, while in a real film grain boundaries are often much faster.", "definitions": "The migration barrier is the highest saddle of the lowest path found on which the guest can travel without end, over the defect's lowest form. The pair has to travel as a whole, so the vacancy must also get round the guest, or leave it and come back. A binding energy is positive where the two attract. The activation energies are the highest saddle over the lone guest on its site, with and without the cost of making the vacancy, and hold at low temperature while few guests are paired. But where a vacancy costs less than the binding energy, most guests on these sites are paired in equilibrium, so the one with equilibrium vacancies counts from the pair, and equals the migration barrier. Clusters aren't allowed for. A guest that prefers another sort of site has to pay that difference too. A removed host atom joins the host. A relaxation volume is by how much the defect would swell a free crystal, and directions are on the conventional cell's three axes.", "known_errors": "Against measurements, the main method's activation energies were 7% off on average (0.23 eV, and at worst 32% too low, for Pt in Pt) for self-diffusion in 9 metals, and 6% off on average (0.22 eV, and at worst 17% too high, for Al in Zr) for 14 solutes in Ni, W, Ti and Zr. Differences between guests in one host were off by 0.28 eV, which is 74% of their mean size, and 10 of the 11 over 0.3 eV had the right sign. That misses our mark for the differences. The barrier wasn't checked apart from the other terms. In tests, a final mesh 1.6 times as dense moved 9 barriers by 0.01 eV on average (0.4% of their size, and 0.03 eV at most), and 21 vacancies' formation energies by 0.03 eV on average (1.4% of their size, and 0.13 eV at most). Cells of twice the size moved 14 barriers by 0.09 eV on average (3.0% of their size, and 0.39 eV at most), and 12 vacancies' formation energies by 0.07 eV on average (2.3% of their size, and 0.29 eV at most). VASP in our DFT code's place moved 7 barriers by 0.01 eV on average (0.3% of their size, and 0.02 eV at most), and 4 vacancies' formation energies by 0.01 eV on average (0.3% of their size, and 0.02 eV at most). The search can miss a lower path or form. Of 53 routes that a test searched again, twice as hard and with other potentials, 4 ended with a saddle or a resting form over 0.1 eV lower, and 2 with one that much higher, by up to 23% of the barrier. Binding energies are less sure in proportion. The denser mesh moved 7 of them by 0.03 eV on average (9% of their size, and 0.06 eV at most), and the larger cells moved 10 by 0.04 eV (10%, and 0.14 eV at most).", "host": {"name": "Nb", "structure": "body-centred cubic", "space_group": "Im-3m (229)", "r²SCAN lattice constants, Å": [3.304, 3.304, 3.304], "r²SCAN bulk modulus, GPa": 175, "supercell": "108 sites, at least 14.02 Å from their images"}, "values": {"migration barrier, eV": {"r²SCAN": 0.57, "PBEsol": 0.59, "RPBE": 0.56, "optB86b-vdW": 0.57}, "vacancy's formation energy, eV": {"r²SCAN": 2.79, "PBEsol": 2.86, "RPBE": 2.61, "optB86b-vdW": 2.8}, "activation energy with equilibrium vacancies, eV": {"r²SCAN": 3.23, "PBEsol": 3.31, "RPBE": 3.04, "optB86b-vdW": 3.24}, "binding energy of the lowest pair, eV": {"r²SCAN": 0.13, "PBEsol": 0.13, "RPBE": 0.13, "optB86b-vdW": 0.13}, "activation energy at a fixed concentration of vacancies, eV": {"r²SCAN": 0.44, "PBEsol": 0.45, "RPBE": 0.43, "optB86b-vdW": 0.44}, "r²SCAN binding energy of a pair 4.67 Å apart, partly with the quicker settings, eV": 0.01, "the path's highest hop that moves the guest": {"in which": "the guest moves 2.44 Å", "its top over the lowest pair, eV": {"r²SCAN": 0.53, "PBEsol": 0.49, "RPBE": 0.47, "optB86b-vdW": 0.49}}, "directions": "That barrier is for travel in all three dimensions.", "agreement": "r²SCAN, PBEsol, RPBE and optB86b-vdW put the migration barrier from 0.56 to 0.59 eV, a spread of 5% of r²SCAN's value."}, "rates": {"about": "Each is log₁₀ of a rate in s⁻¹, as ν exp(−E/kT) with that functional's energy. ν is 2.2 THz, the frequency in a sine-shaped well of the limiting hop's r²SCAN height, length and mass. That leaves out the entropy and the number of equivalent hops, which can add two or more decades, and an error of 0.1 eV is 0.75 decades at 400 °C.", "one pair's passages over the highest saddle": {"100 °C": {"r²SCAN": 4.7, "PBEsol": 4.4, "RPBE": 4.8, "optB86b-vdW": 4.6}, "400 °C": {"r²SCAN": 8.1, "PBEsol": 8.0, "RPBE": 8.2, "optB86b-vdW": 8.1}, "800 °C": {"r²SCAN": 9.7, "PBEsol": 9.6, "RPBE": 9.7, "optB86b-vdW": 9.7}}, "one guest atom's, with equilibrium vacancies": {"100 °C": {"r²SCAN": -31.2, "PBEsol": -32.4, "RPBE": -28.7, "optB86b-vdW": -31.5}, "400 °C": {"r²SCAN": -11.8, "PBEsol": -12.4, "RPBE": -10.4, "optB86b-vdW": -11.9}, "800 °C": {"r²SCAN": -2.8, "PBEsol": -3.2, "RPBE": -1.9, "optB86b-vdW": -2.9}}}, "the lowest form, in r²SCAN": {"form": "The guest is on a site of Nb, 0.21 Å from its centre. Empty site: Nb (2.7 Å from the guest).", "guest's nearest atoms' distances, Å": {"Nb": [2.86, 2.86, 2.88, 2.91, 2.91, 2.91, 3.01, 3.09, 3.09, 3.09, 3.38, 3.38, 3.4]}, "guest's Bader charge, e": 0.91, "guest's Bader volume, Å³": 13.1, "guest's moment, μB": 0.0, "relaxation volume, Å³": -8.9, "atoms around the guest (x y z from it, Å)": "Nb 1.53 -1.87 -1.54; Nb 1.53 1.54 1.87; Nb -1.88 1.54 -1.54; Nb -1.75 -1.74 -1.56; Nb 1.55 -1.74 1.74; Nb -1.75 1.56 1.74; Nb -1.76 -1.73 1.73; Nb -0.06 -0.04 -3.09; Nb 3.09 -0.06 0.06; Nb -0.06 3.09 0.04; Nb -0.13 -3.38 0.12; Nb -0.13 -0.12 3.38; Nb -3.39 -0.11 0.11"}, "the highest saddle, in r²SCAN": {"on a hop in which": "an atom of Nb moves 2.54 Å", "that atom's nearest atoms' distances, Å": {"Nb": [2.77, 2.77, 2.81, 2.81, 2.86, 3.42, 3.45, 3.47, 3.51, 3.51, 3.53], "Ti": [2.81]}, "guest's nearest atoms' distances, Å": {"Nb": [2.81, 2.81, 2.81, 2.82, 2.83, 2.84, 2.95, 2.96, 3.17, 3.2, 3.21, 3.25, 3.25]}, "guest's Bader charge, e": 0.86, "guest's Bader volume, Å³": 12.3, "guest's moment, μB": 0.0, "relaxation volume, Å³": -9.3, "atoms around the guest (x y z from it, Å)": "Nb 1.65 1.64 1.58; Nb 0.82 0.82 -2.57; Nb -1.66 -1.66 1.56; Nb -1.65 1.69 1.53; Nb 1.71 -1.66 1.54; Nb -1.54 -1.55 -1.82; Nb 1.65 -1.70 -1.76; Nb -1.71 1.64 -1.77; Nb 0.02 0.01 3.17; Nb 0.02 3.19 -0.19; Nb 3.21 0.02 -0.18; Nb -3.25 -0.02 -0.11; Nb -0.02 -3.25 -0.10"}, "path": {"about": "Energies here are r²SCAN's with the quicker settings, over form A, which is the lowest with the final ones. These hops can be repeated without end, and each round advances the guest by 1.65 Å along [1 0 0] on average.", "forms": {"A": {"energy, eV": 0.0, "form": "The guest is on a site of Nb, 0.21 Å from its centre. Empty site: Nb (2.7 Å from the guest)."}, "B": {"energy, eV": 0.06, "form": "The guest is on a site of Nb, 0.17 Å from its centre. Empty site: Nb (3.5 Å from the guest)."}}, "hops": [{"from": "A", "to": "B", "in which": "an atom of Nb moves 2.54 Å", "top, eV": 0.61}, {"from": "B", "to": "A", "in which": "an atom of Nb moves 2.54 Å", "top, eV": 0.61}, {"from": "A", "to": "A", "in which": "the guest moves 2.44 Å", "top, eV": 0.56}]}, "run_times": ["r²SCAN relaxation of the perfect supercell, in our DFT code (108 atoms): 98 s on 16 vCPUs (AMD EPYC).", "r²SCAN single points at the full cutoff, on the fine mesh with a search for lower electronic states, and on the coarse mesh, in our DFT code, 8 runs (107 to 108 atoms): 810 to 5,442 s each on 16 vCPUs (AMD EPYC, Intel Xeon).", "single points in PBEsol, RPBE, optB86b-vdW, in our DFT code, 4 runs (107 to 108 atoms): 170 to 1,950 s each on 8 vCPUs (AMD EPYC, Intel Xeon).", "relaxations of a reference crystal or molecule in each functional, in our DFT code, 4 runs (1 to 2 atoms): 5 to 12 s each on 8 vCPUs (AMD EPYC).", "a search for forms and paths with the learned potential PET-OMat-S 1.0, which only proposes structures (107 atoms): 243 s on 8 vCPUs (Intel Xeon).", "a stretch of the search for the lowest path, which is many r²SCAN relaxations and elastic bands, in our DFT code, 2 runs (107 atoms): 1,464 to 4,336 s each on 16 vCPUs (Intel Xeon).", "a search for single sites' forms with the learned potential PET-OMat-S 1.0, which only proposes structures, 2 runs (107 to 108 atoms): 48 to 119 s each on 4 vCPUs (AMD EPYC, Intel Xeon).", "r²SCAN relaxations of one site, in our DFT code, 2 runs (107 to 108 atoms): 88 to 225 s each on 8 vCPUs (AMD EPYC)."]}